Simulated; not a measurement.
{"property": "binding energies and charge levels of a defect pair", "host": "monoclinic HfO₂", "formula": "HfO2", "space_group": "P2_1/c", "defect": "Lu on a site of Hf next to Sc on a site of Hf", "symbol": "Lu_Hf–Sc_Hf", "method": "The defects' values and the gaps are calculated by DFT, and not measured. The main ones are the hybrid HSE06's, with PBE0's and r²SCAN's beside them where those were obtained. The program is the DFT code, a plane-wave PAW code, at 420 eV, with one mean-value k-point in each supercell. In every functional the cell is held at r²SCAN's lattice, and the host's sites and the distances between them are r²SCAN's. At each charge r²SCAN relaxed many starts in the small cell (sites, bonds made or broken, spins and random moves), and the best of those in the main cell. HSE06 then relaxed the best few at the charges that might be stable, with further starts where a carrier might settle on one atom. PBE0, whose gap is wider, relaxed HSE06's lowest states again. Charged cells have Kumagai and Oba's correction (Phys. Rev. B 89, 195205), by our own code, with the static permittivity. Band edges are the perfect crystal's in the same functional, a hybrid's from a coarse mesh plus r²SCAN's change to a fine one, and they aren't shifted to the measured gap. As a check of the size, r²SCAN's lowest structures were relaxed again in the large cell. There is no spin–orbit coupling, dispersion term or vibrational energy. Each run's spin is collinear and fixed. Open shells with no net spin were tried only on dangling bonds in a covalent crystal, or where some moments had turned over by themselves. Holes on separate anions were mostly tried only with parallel spins, so their net spin is undecided.", "known_error": "Against 60 measured levels of pairs, most of them in Si and none a deep one in an oxide, this method's HSE06 missed by 0.09 eV on average and by at most 0.42, so close levels or spins may be in the wrong order, and 14 of the 60 came out metastable or at or beyond a band's edge. Against 18 measured binding energies HSE06 missed by 0.21 eV on average and by at most 0.74, nearly always binding too strongly. Other functionals' values weren't checked against measurements. Levels in wide-gap oxides and nitrides are probably less sure, since they move with the share of exact exchange. The large cell moved about 95% of r²SCAN's levels and bindings by 0.09 eV or less, though it tends to move a layered host's further. Searching 61 defects again, with three times the random moves, found a lower state in HSE06 for 5 of them, by 0.2 to 0.5 eV, and at 7 of 183 stable charges.", "definitions": "The two parts are nearest neighbours of their kinds of site, and an interstitial lies beside its partner or on an atom beside it. A binding energy is the separate parts' energy less the pair's, so it's positive where they attract. At a fixed charge the parts share it in the cheapest way that their counted states allow, which may leave a hole (h⁺) or an electron (e⁻) to the crystal. At a given Fermi level each has its own stable charge, and electrons come and go at that level. A neutral defect is the lowest of its neutral state and its charged ones with their carriers given to the crystal, at the band's edge or self-trapped. Each charge has the lowest sites, shape and spin that were found for it, so a level may join states on unlike sites. Levels are thermodynamic. Stable charges, structures and unlabelled values are HSE06's. A level at or just beyond an edge is of a localised state, and may lie inside the real gap, above all where HSE06's is too narrow. Another functional's values are for the same charges, from its own valence band, and may lie outside its own gap. They're left out where no such state was obtained in it, or its lowest isn't counted. A state isn't counted if a carrier has over 30% of its weight spread on the far half of the atoms, so shallow, hydrogen-like levels are missing, and such a donor or acceptor shows as charged across the gap. Nor is one in which the host breaks down at an extreme charge, by joining its anions with more holes than the parts bring or by further atoms leaving their sites, though most that have a milder charge's shape do count, as do most pairs with v_O at +2. Such states weren't searched in full. A state's energy is its cell's less the perfect cell's, with its electrons exchanged at the valence band's top and no reservoir for its atoms. Its nearest atoms are in Å from its middle. An atom's moment is the spin in its share of the cell, which can be a neighbour's dangling bond's. A small v is a vacancy.", "notes_with_values_in_HSE06_unless_they_name_another_method": ["Some of these results are doubtful; see the notes after them."], "band_gap_eV": {"HSE06": 5.69, "PBE0": 6.45, "r2SCAN": 4.59}, "binding_energies": {"at_fixed_charge": [{"reaction": "Lu_Hf(+1) + Sc_Hf(+1) → Lu_Hf–Sc_Hf(+2)", "doubt": "Undecided, since in HSE06 it would move by -0.6 eV with the rearranged states that aren't counted.", "binding_eV": {"HSE06": 0.91, "PBE0": 0.91}}, {"reaction": "Lu_Hf(0) + Sc_Hf(+1) → Lu_Hf–Sc_Hf(+1)", "doubt": "Undecided, since in HSE06 it would move by -0.5 eV with the rearranged states that aren't counted.", "binding_eV": {"HSE06": 0.91, "PBE0": 0.9}}, {"reaction": "Lu_Hf(0) + Sc_Hf(0) → Lu_Hf–Sc_Hf(0)", "doubt": "Undecided, since in HSE06 it would move by -0.8 eV with the rearranged states that aren't counted.", "binding_eV": {"HSE06": 0.68, "PBE0": 0.67}}, {"reaction": "Lu_Hf(-1) + Sc_Hf(-1) → Lu_Hf–Sc_Hf(-2)", "binding_eV": {"HSE06": -0.17, "PBE0": -0.17, "r2SCAN": -0.17, "r2SCAN_in_the_large_cell": -0.17}}], "by_fermi_level_in_HSE06": [{"fermi_level": "the host's own trapped hole's", "reaction": "Lu_Hf(+1) + Sc_Hf(+1) → Lu_Hf–Sc_Hf(+2)", "doubt": "Undecided, since in HSE06 it would move by -1.5 eV with the rearranged states that aren't counted.", "binding_eV": {"HSE06": 0.91}}, {"fermi_level": "mid-gap", "reaction": "Lu_Hf(-1) + Sc_Hf(-1) → Lu_Hf–Sc_Hf(-2)", "binding_eV": {"HSE06": -0.17}}, {"fermi_level": "the conduction band's bottom", "reaction": "Lu_Hf(-1) + Sc_Hf(-1) → Lu_Hf–Sc_Hf(-2)", "binding_eV": {"HSE06": -0.17}}], "between_neutral_defects_in_HSE06": {"binding_eV": {"HSE06": 0.68}, "with_their_carriers_in_the_crystal": []}, "further_apart_in_r2SCAN": {"charge": -2, "about": "Some pairings beyond nearest neighbours, on the nearest pair's kinds of site, each relaxed once at its spin, with no search. A negative energy means that it's bound more strongly.", "pairings": [{"sites_apart_Å": 4.54, "energy_above_the_nearest_pair_eV": {"r2SCAN": -0.04}}]}}, "stable_charges_in_HSE06": [2, 1, 0, -2], "charge_transition_levels": [{"transition": "(+2/+1)", "above_valence_band_eV": {"HSE06": 0.24, "PBE0": 0.62}, "below_conduction_band_in_HSE06_eV": 5.44}, {"transition": "(+1/0)", "above_valence_band_eV": {"HSE06": 0.49, "PBE0": 0.88}, "below_conduction_band_in_HSE06_eV": 5.19}, {"transition": "(0/-2)", "above_valence_band_eV": {"HSE06": 0.95, "PBE0": 1.33}, "below_conduction_band_in_HSE06_eV": 4.74}], "levels_of_metastable_charges_between": [{"transition": "(0/-1)", "above_valence_band_eV": {"HSE06": 1.01}, "below_conduction_band_in_HSE06_eV": 4.68}, {"transition": "(-1/-2)", "above_valence_band_eV": {"HSE06": 0.89, "r2SCAN": 0.29}, "below_conduction_band_in_HSE06_eV": 4.8}], "parts_alone": {"Lu_Hf": {"stable_charges_in_HSE06": [1, 0, -1], "charge_transition_levels": [{"transition": "(+1/0)", "above_valence_band_eV": {"HSE06": 0.24, "PBE0": 0.62}, "below_conduction_band_in_HSE06_eV": 5.45}, {"transition": "(0/-1)", "above_valence_band_eV": {"HSE06": 0.49, "PBE0": 0.87}, "below_conduction_band_in_HSE06_eV": 5.2}]}, "Sc_Hf": {"stable_charges_in_HSE06": [1, 0, -1], "charge_transition_levels": [{"transition": "(+1/0)", "above_valence_band_eV": {"HSE06": 0.27, "PBE0": 0.65}, "below_conduction_band_in_HSE06_eV": 5.42}, {"transition": "(0/-1)", "above_valence_band_eV": {"HSE06": 0.56, "PBE0": 0.94}, "below_conduction_band_in_HSE06_eV": 5.13}]}}, "states": [{"method": "HSE06", "charge": 2, "stable_for_fermi_levels_eV": [0.0, 0.24], "net_spin_μB": 2, "structure": "One Lu lies on a 7-fold site of Hf, with 7 O at 2.20 to 2.29 Å. One Sc lies on a 7-fold site of Hf, with 7 O at 2.05 to 2.24 Å. Those two atoms are 3.44 Å apart. Of the host's other atoms, these have drawn together: O–O from 2.79 to 1.44 Å. Of the host's other atoms, these have drawn apart: Hf–O from 2.14 to 3.07 Å. Its largest moments, in μB, are 0.84 on O and 0.76 on O.", "energy_eV": {"HSE06": 14580.039}, "of_which_Kumagai_Oba_correction_eV": 0.004, "nearest_atoms": ["Lu -0.77 -0.14 -1.54", "Sc 0.77 0.14 1.54", "O 2.54 -0.86 1.76", "O 1.58 0.94 3.33", "O 0.17 -1.37 0.08", "O 0.74 -1.34 -2.60", "O 2.15 1.66 0.76", "O -0.16 1.38 -0.06", "O -2.59 1.04 -1.92", "O -0.80 1.35 2.52", "O -1.78 -1.00 -3.32", "O 0.23 1.42 -2.79", "O -0.47 -1.33 2.69", "O -2.46 -1.25 -0.46", "O -2.53 -0.85 0.92"], "next_state_found": {"method": "HSE06", "higher_by_eV": {"HSE06": 0.11}, "net_spin_μB": 2, "structure": "One Lu lies on a 7-fold site of Hf, with 8 O at 2.14 to 2.94 Å. One Sc lies on a 7-fold site of Hf, with 7 O at 2.05 to 2.24 Å. Those two atoms are 3.43 Å apart. Of the host's other atoms, these have drawn together: O–O from 2.79 to 1.45 Å. Of the host's other atoms, these have drawn apart: Hf–O from 2.14 to 3.12 Å. Its largest moments, in μB, are 0.84 on O and 0.76 on O."}}, {"method": "HSE06", "charge": 1, "stable_for_fermi_levels_eV": [0.24, 0.49], "net_spin_μB": 1, "structure": "One Lu lies on a 7-fold site of Hf, with 8 O at 2.15 to 3.04 Å. One Sc lies on a 7-fold site of Hf, with 7 O at 2.05 to 2.25 Å. Those two atoms are 3.48 Å apart. Of the host's other atoms, these have drawn together: O–O from 2.79 to 1.45 Å. Of the host's other atoms, these have drawn apart: Hf–O from 2.14 to 3.09 Å. Its largest moments, in μB, are 0.83 on O.", "energy_eV": {"HSE06": 14580.281}, "of_which_Kumagai_Oba_correction_eV": -0.043, "nearest_atoms": ["Lu -0.82 -0.11 -1.53", "Sc 0.82 0.11 1.53", "O 2.59 -0.89 1.77", "O 1.64 0.92 3.33", "O -2.64 0.97 -1.90", "O 0.21 -1.38 0.08", "O 2.20 1.64 0.75", "O -0.12 1.37 -0.06", "O -0.75 1.32 2.52", "O -1.74 -1.03 -3.34", "O -0.42 -1.36 2.69", "O 0.28 1.40 -2.79", "O 0.76 -1.34 -2.59", "O -2.38 -1.39 -0.45", "O -2.47 -0.88 0.90"], "next_state_found": {"method": "HSE06", "higher_by_eV": {"HSE06": 0.2}, "net_spin_μB": 1, "structure": "One Lu lies on a 7-fold site of Hf, with 7 O at 2.17 to 2.29 Å. One Sc lies on a 7-fold site of Hf, with 7 O at 2.05 to 2.41 Å. Those two atoms are 3.47 Å apart. Of the host's other atoms, these have drawn together: O–O from 2.79 to 1.44 Å. Of the host's other atoms, these have drawn apart: Hf–O from 2.14 to 3.05 Å. Its largest moments, in μB, are 0.76 on O."}}, {"method": "HSE06", "charge": 0, "stable_for_fermi_levels_eV": [0.49, 0.95], "net_spin_μB": 0, "structure": "One Lu lies on a 7-fold site of Hf, with 7 O at 2.15 to 2.30 Å. One Sc lies on a 7-fold site of Hf, with 7 O at 2.05 to 2.42 Å. Those two atoms are 3.51 Å apart. Of the host's other atoms, these have drawn together: O–O from 2.79 to 1.45 Å. Of the host's other atoms, these have drawn apart: Hf–O from 2.14 to 3.08 Å.", "energy_eV": {"HSE06": 14580.774}, "of_which_Kumagai_Oba_correction_eV": 0, "nearest_atoms": ["Lu -0.87 -0.18 -1.51", "Sc 0.87 0.18 1.51", "O 2.08 1.67 0.79", "O 2.56 -0.96 1.82", "O 1.58 0.83 3.42", "O -2.70 0.90 -1.87", "O -0.24 1.31 -0.06", "O -1.79 -1.08 -3.33", "O -0.78 1.27 2.55", "O 0.18 -1.42 0.11", "O 0.22 1.33 -2.76", "O 0.71 -1.41 -2.57", "O -2.42 -1.44 -0.41", "O -0.47 -1.43 2.73", "O -2.52 -0.93 0.94"], "next_state_found": {"method": "HSE06", "higher_by_eV": {"HSE06": 0.19}, "net_spin_μB": 0, "structure": "One Lu lies on a 7-fold site of Hf, with 7 O at 2.13 to 2.38 Å. One Sc lies 0.37 Å from a 7-fold site of Hf, with 7 O at 1.99 to 2.48 Å. Those two atoms are 3.71 Å apart. Of the host's other atoms, these have drawn together: O–O from 2.53 to 1.47 Å. Of the host's other atoms, these have drawn apart: Hf–O from 2.05 to 3.01 Å."}}, {"method": "HSE06", "charge": -1, "stable_for_fermi_levels_eV": null, "net_spin_μB": 1, "structure": "One Sc lies on a 7-fold site of Hf, with 7 O at 2.05 to 2.24 Å. One Lu lies on a 7-fold site of Hf, with 7 O at 2.13 to 2.32 Å. Those two atoms are 4.15 Å apart. Its largest moments, in μB, are 0.84 on O.", "energy_eV": {"HSE06": 14581.781}, "of_which_Kumagai_Oba_correction_eV": 0.238}, {"method": "HSE06", "charge": -2, "stable_for_fermi_levels_eV": [0.95, 5.69], "net_spin_μB": 0, "structure": "One Sc lies on a 7-fold site of Hf, with 7 O at 2.06 to 2.34 Å. One Lu lies on a 7-fold site of Hf, with 7 O at 2.14 to 2.34 Å. Those two atoms are 3.99 Å apart.", "energy_eV": {"HSE06": 14582.668}, "of_which_Kumagai_Oba_correction_eV": 0.655, "nearest_atoms": ["Sc -0.20 -1.49 1.31", "Lu 0.20 1.49 -1.31", "O 0.95 -3.02 0.56", "O 1.53 -0.41 1.59", "O -0.95 -0.08 -0.11", "O 2.04 0.42 -1.01", "O 0.53 -2.16 3.22", "O 1.41 3.11 -2.06", "O -1.81 -2.62 2.30", "O -0.48 -0.01 -2.80", "O 0.99 2.20 0.66", "O -1.42 2.69 -0.28", "O -1.33 0.09 2.52", "O -0.96 2.60 -3.00", "O -1.39 -2.60 -0.38"], "next_state_found": {"method": "HSE06", "higher_by_eV": {"HSE06": 0.05}, "net_spin_μB": 0, "structure": "One Lu lies on a 7-fold site of Hf, with 7 O at 2.15 to 2.34 Å. One Sc lies on a 7-fold site of Hf, with 7 O at 2.06 to 2.34 Å. Those two atoms are 3.42 Å apart."}}], "search": {"charges_tried": [-4, -3, -2, -1, 0, 1, 2], "r2SCAN_relaxations_in_the_small_cell": 387, "r2SCAN_relaxations_in_the_main_cell": 41, "HSE06_relaxations": 50}, "host_crystal": {"lattice": "relaxed in r²SCAN", "primitive_cell_Å": ["5.1140 0.0000 -0.0063", "0.0000 5.1815 0.0000", "-0.8642 0.0000 5.2243"], "atoms_Å": ["Hf 0.8923 0.2168 1.5230", "Hf 3.3574 4.9648 3.6950", "Hf 3.7896 2.8075 1.0828", "Hf 0.4602 2.3740 4.1351", "O -0.1845 3.8465 2.7241", "O 4.4343 1.3350 2.4938", "O 4.0022 1.2557 5.1060", "O 0.2476 3.9258 0.1120", "O 1.6318 0.8613 3.4243", "O 2.6180 4.3202 1.7937", "O 2.1859 3.4521 4.4058", "O 2.0639 1.7294 0.8121"], "static_permittivity_in_r2SCAN_xx_yy_zz": [19.8, 18.3, 15.0], "supercells": {"small": {"atoms": 96, "nearest_image_Å": 10.6}, "main": {"atoms": 144, "nearest_image_Å": 12.4, "matrix": [[-1, 2, -1], [1, 2, 1], [2, -1, -1]], "k_point": [0.23, -0.23, -0.208]}, "large": {"atoms": 288, "nearest_image_Å": 15.9}}}, "notes_on_the_results": {"notes_with_values_in_HSE06_unless_they_name_another_method": ["Lu_Hf–Sc_Hf(+2) has more bonds between the host's anions than at -2, so its further holes may be held by the rearranged host as much as by the defect.", "Lu_Hf–Sc_Hf(+1) has more bonds between the host's anions than at -2, so its further holes may be held by the rearranged host as much as by the defect.", "Lu_Hf–Sc_Hf(+1) has a state in which atoms of the host have joined or left their sites to take the further holes, which isn't counted. It would lie under the less positive charges for a Fermi level below 0.94 eV. The state that is given lies 0.44 eV above it.", "Lu_Hf–Sc_Hf(+2) has a state in which atoms of the host have joined or left their sites to take the further holes, which isn't counted. It would lie under the less positive charges for a Fermi level below 0.56 eV. The state that is given lies 0.39 eV above it.", "Lu_Hf(+2) has a state in which atoms of the host have joined or left their sites to take the further holes, which isn't counted. It would lie under the less positive charges for a Fermi level below 0.54 eV.", "Sc_Hf(+1) has a state in which atoms of the host have joined or left their sites to take the further holes, which isn't counted. It would lie under the less positive charges for a Fermi level below 0.90 eV. The state that is given lies 0.98 eV above it.", "Sc_Hf(+2) has a state in which atoms of the host have joined or left their sites to take the further holes, which isn't counted. It would lie under the less positive charges for a Fermi level below 0.68 eV.", "In HSE06 the host traps a hole by itself, 0.10 eV from the band's edge, so a further one that a defect holds no more than 0.05 eV deeper isn't counted."]}, "run_times": ["search of many r²SCAN relaxations, four at a time, in the small cell, 9 runs (96 atoms): 1,181 to 4,085 s each on 16 vCPUs (AMD EPYC).", "r²SCAN relaxation, in the main cell, 43 runs: 79 to 601 s each on 8 vCPUs (AMD EPYC, Intel Xeon).", "HSE06 band edges, in the primitive cell (12 atoms): 17 s on 32 vCPUs (AMD EPYC).", "r²SCAN band edges, in the primitive cell, 2 runs (12 atoms): 8 to 42 s each on 32 vCPUs (AMD EPYC).", "HSE06 relaxation, in the main cell, 51 runs: 7 to 37 s each on one H100.", "r²SCAN relaxation, in the large cell: 94 s on 32 vCPUs (AMD EPYC).", "r²SCAN relaxation, in the large cell, 4 runs: 7 to 14 s each on one H100.", "PBE0 relaxation, in the main cell, 5 runs: 6 to 22 s each on one H100.", "PBE0 band edges, in the primitive cell (12 atoms): 15 s on 32 vCPUs (AMD EPYC)."]}